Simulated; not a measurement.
{"material": "ZrO2 with Al on 3.12% of the cation sites and Ta on 3.12% of the cation sites, stress-free", "wanted": "its permittivity, stiffness and piezoelectric constants", "series": ["Fluorite oxides with 1 Al on cation sites and 1 Ta on cation sites, in a cell of 32 formula units, stress-free: the host changes", "ZrO2 with 1 X on cation sites and 1 Ta on cation sites, in a cell of 32 formula units, stress-free: the element X changes", "ZrO2 with 1 Al on cation sites and 1 X on cation sites, in a cell of 32 formula units, stress-free: the element X changes", "ZrO2 with n Al on cation sites and n Ta on cation sites, in a cell of 32 formula units, stress-free: the number n changes"], "method": "Plane-wave PAW DFT in our DFT code, at 0 K, in a neutral periodic cell of 32 formula units, Zr30AlTaO64, with a smooth cutoff centred at 570 eV (510 in HSE06). Structures were searched with the learned potential PET-MAD, and relaxed on the forces of r²SCAN+rVV10. The cations are in one fixed quasi-random arrangement. The search for the tetragonal phase leans against forms in which Hf and Zr lose their eighth bond, so such a form can lie lower. The cell's edges are relaxed and its angles held, but for the monoclinic one. Values in r²SCAN, PBEsol, LDA and HSE06 are each relaxed again in that functional, on its own lattice. Gaps are between the last filled and the first empty level on four k-points that include Γ, after a search for lower electronic states. Optical permittivities and Born charges are by perturbation theory, on k-points that our DFT code refines. The ions' harmonic response, the stiffness and the Berry phases are by finite differences on the k-point (¼, ¼, ¼), and in HSE06 on those four points.", "definitions": "Permittivities are relative and at fixed strain, stiffnesses are at fixed field, and piezoelectric constants are the proper ones. All are those of one domain, with no part from moving walls, hopping defects or a change of phase. Axes 1, 2 and 3 are x, y and z, which lie along or near each cell's a, b and c. In the polar phase a is the long axis, and c points along the polarisation as counted from the fluorite structure. The tetragonal phase has a cell like the fluorite's, and its fourfold axis is that of its largest shift, which is usually a. d33f is along c, with the plane across it clamped. A mean is a third of the trace. The effective polar frequency is that at which one vibration with all the Born charges' strength would give the ions' part of the permittivity. The shifts are means along axis 3, for a field or a strain along it, and linearity is tested only there. Coordinations are Hoppe's effective ones.", "known_errors": ["Mean errors of r²SCAN+rVV10 against measurements at room temperature, with marks that were set beforehand: monoclinic and polar fluorites' static permittivity, 17% on 4 values (mark 25%); bulk yttria-stabilised zirconia's static permittivity, 21% on 4 values (mark 20%) and 44% on 1 change with doping, which misses; doped tetragonal and cubic films' static permittivity, 41% on 6 values (mark 25%), which misses; yttria-stabilised zirconia's optical permittivity, 9% on 1 value (mark 10%).", "For HfO2 and its alloys alone, the sizes were off by these amounts: static permittivity −31 to +145% (8 values).", "For ZrO2 and its alloys alone, the sizes were off by these amounts: static permittivity −11 to +27% (6 values); optical permittivity +9% (1 value).", "Laboratories differ by up to about half on these permittivities. Stiffnesses, piezoelectric constants, strained films and uncompensated vacancies weren't checked against measurements.", "Against denser k-meshes, in one or two doped cells, the semilocal permittivities, stiffnesses and e33 moved by 0.2% at most, and the shears' e by under 2%, but the one k-point splits tetragonal HfO2's two equal principal values by up to 6%.", "In 16 polar cells VASP, along our DFT code's patterns of shifts, differed on average by 2.9% in the ions' part of ε33, 3.7% in e33 and 0.6% in C33.", "In 3 doped hafnias, the standard deviation between two or three quasi-random arrangements was 0 to 2% in the monoclinic phase's mean static permittivity, 1 to 5% in the polar one's, 18 to 39% in the tetragonal one's and 7 to 43% in e33.", "In 5 doped zirconias, the standard deviation between two or three quasi-random arrangements was 0 to 1% in the monoclinic phase's mean static permittivity, 1 to 10% in the polar one's, 2 to 7% in the tetragonal one's and 3 to 32% in e33."], "phases": {"polar orthorhombic (Pca2₁)": {"mean_static_permittivity": {"r²SCAN+rVV10": 25.5, "r²SCAN": 26.6, "PBEsol": 26.8, "LDA": 24.9, "HSE06": 25.5}, "static_permittivity_11_22_33": {"r²SCAN+rVV10": [21.2, 27.4, 28.0], "r²SCAN": [21.7, 28.9, 29.1], "PBEsol": [22.5, 29.3, 28.6], "LDA": [21.2, 27.1, 26.5], "HSE06": [20.9, 27.7, 27.9]}, "mean_optical_permittivity": {"r²SCAN+rVV10": 5.04, "r²SCAN": 5.01, "PBEsol": 5.49, "LDA": 5.48, "HSE06": 4.66}, "e33_C_per_m2": {"r²SCAN+rVV10": -1.78, "r²SCAN": -1.64, "PBEsol": -1.66, "LDA": -1.85, "HSE06": -1.57}, "e31_C_per_m2": {"r²SCAN+rVV10": -2.12, "r²SCAN": -2.46, "PBEsol": -1.95, "LDA": -1.51, "HSE06": -2.53}, "e32_C_per_m2": {"r²SCAN+rVV10": -2.06, "r²SCAN": -2.06, "PBEsol": -1.92, "LDA": -1.83, "HSE06": -1.94}, "e15_C_per_m2": {"r²SCAN+rVV10": -0.33, "r²SCAN": -0.4, "PBEsol": -0.32, "LDA": -0.23, "HSE06": -0.43}, "e24_C_per_m2": {"r²SCAN+rVV10": 0.8, "r²SCAN": 0.83, "PBEsol": 0.84, "LDA": 0.83, "HSE06": 0.72}, "d33_pm_per_V": {"r²SCAN+rVV10": -2.6, "r²SCAN": -1.9, "PBEsol": -2.5, "LDA": -3.4, "HSE06": -1.7}, "d31_pm_per_V": {"r²SCAN+rVV10": -4.1, "r²SCAN": -6.0, "PBEsol": -3.8, "LDA": -1.7, "HSE06": -6.6}, "d32_pm_per_V": {"r²SCAN+rVV10": -3.1, "r²SCAN": -2.9, "PBEsol": -3.0, "LDA": -2.9, "HSE06": -2.4}, "d15_pm_per_V": {"r²SCAN+rVV10": -3.9, "r²SCAN": -5.3, "PBEsol": -4.1, "LDA": -2.6, "HSE06": -5.7}, "d24_pm_per_V": {"r²SCAN+rVV10": 9.5, "r²SCAN": 10.1, "PBEsol": 10.7, "LDA": 9.9, "HSE06": 8.5}, "d33f_pm_per_V": {"r²SCAN+rVV10": -4.72, "r²SCAN": -4.31, "PBEsol": -4.55, "LDA": -4.94, "HSE06": -3.97}, "C11_C22_C33_GPa": {"r²SCAN+rVV10": [350, 381, 377], "r²SCAN": [321, 379, 381], "PBEsol": [343, 369, 365], "LDA": [385, 388, 376], "HSE06": [316, 395, 396]}, "C23_C13_C12_GPa": {"r²SCAN+rVV10": [125, 101, 133], "r²SCAN": [124, 92, 120], "PBEsol": [124, 104, 133], "LDA": [131, 121, 156], "HSE06": [129, 88, 119]}, "C44_C55_C66_GPa": {"r²SCAN+rVV10": [84, 84, 119], "r²SCAN": [82, 76, 113], "PBEsol": [79, 79, 114], "LDA": [84, 89, 124], "HSE06": [86, 74, 113]}, "Hill_bulk_and_shear_moduli_GPa": {"r²SCAN+rVV10": [202, 105], "r²SCAN": [194, 101], "PBEsol": [200, 100], "LDA": [218, 107], "HSE06": [196, 103]}, "gap_eV": {"r²SCAN+rVV10": 4.06, "r²SCAN": 4.09, "PBEsol": 3.58, "LDA": 3.56, "HSE06": 5.27}, "lattice_constants_A": {"r²SCAN+rVV10": [5.269, 5.042, 5.069], "r²SCAN": [5.287, 5.054, 5.083], "PBEsol": [5.255, 5.033, 5.058], "LDA": [5.209, 4.998, 5.018], "HSE06": [5.271, 5.039, 5.069]}, "what_explains_them_in_r²SCAN+rVV10": {"volume_per_cation_site_A3": 33.67, "density_g_per_cm3": 6.116, "by_element": {"Al": {"coordination": 5.6, "bond_A": 1.968, "bader_charge_e": 2.6, "mean_born_charge_e": 3.53, "shift_against_O_pm_per_MV_per_cm": 0.46, "shift_against_O_pm_per_percent_of_strain": -0.42}, "Zr": {"coordination": 6.7, "bond_A": 2.142, "bader_charge_e": 2.69, "mean_born_charge_e": 5.36, "shift_against_O_pm_per_MV_per_cm": 0.95, "shift_against_O_pm_per_percent_of_strain": -1.27}, "Ta": {"coordination": 6.5, "bond_A": 2.041, "bader_charge_e": 3.04, "mean_born_charge_e": 6.34, "shift_against_O_pm_per_MV_per_cm": 0.93, "shift_against_O_pm_per_percent_of_strain": -1.22}, "O": {"coordination": 3.3, "bond_A": 2.131, "bader_charge_e": -1.35, "mean_born_charge_e": -2.67}}, "largest_shear_stress_that_the_held_shape_leaves_GPa": 0.9, "anions'_mean_polar_shift_A": 0.271, "effective_polar_frequency_per_cm": 303, "ions'_part_of_the_permittivity_33": {"linear": 23.0, "between fields of ±1 MV/cm": 23.0}, "with_the_ions_clamped": {"e33_C_per_m2": 0.64, "C33_GPa": 431}, "ions'_part_of_e33_C_per_m2": {"linear": -2.42, "between strains of ±0.5%": -2.42}}}, "tetragonal (P4₂/nmc)": {"mean_static_permittivity": {"r²SCAN+rVV10": 53.9, "r²SCAN": 62.7, "PBEsol": 57.5, "LDA": 46.3, "HSE06": 56.3}, "static_permittivity's_principal_values": {"r²SCAN+rVV10": [18.6, 67.0, 76.2], "r²SCAN": [18.3, 83.1, 86.8], "PBEsol": [19.9, 70.8, 81.8], "LDA": [21.2, 52.9, 64.8], "HSE06": [18.3, 59.3, 91.3]}, "mean_optical_permittivity": {"r²SCAN+rVV10": 5.06, "r²SCAN": 5.02, "PBEsol": 5.54, "LDA": 5.56, "HSE06": 4.68}, "Hill_bulk_and_shear_moduli_GPa": {"r²SCAN+rVV10": [186, 60]}, "gap_eV": {"r²SCAN+rVV10": 4.34, "r²SCAN": 4.46, "PBEsol": 3.84, "LDA": 3.76, "HSE06": 5.7}, "lattice_constants_A": {"r²SCAN+rVV10": [5.206, 5.07, 5.071], "r²SCAN": [5.244, 5.083, 5.083], "PBEsol": [5.183, 5.058, 5.06], "LDA": [5.107, 5.019, 5.025], "HSE06": [5.23, 5.069, 5.068]}, "share_of_Hf_and_Zr_with_eight_bonds_of_those_that_vacancies_allow": {"r²SCAN+rVV10": 1.0, "r²SCAN": 1.0, "PBEsol": 1.0, "LDA": 1.0, "HSE06": 0.93}, "what_explains_them_in_r²SCAN+rVV10": {"volume_per_cation_site_A3": 33.46, "density_g_per_cm3": 6.155, "by_element": {"Al": {"coordination": 4.0, "bond_A": 1.833, "bader_charge_e": 2.58, "mean_born_charge_e": 3.26, "shift_against_O_pm_per_MV_per_cm": 1.48}, "Zr": {"coordination": 6.5, "bond_A": 2.147, "bader_charge_e": 2.7, "mean_born_charge_e": 5.43, "shift_against_O_pm_per_MV_per_cm": 2.74}, "Ta": {"coordination": 5.2, "bond_A": 1.98, "bader_charge_e": 3.02, "mean_born_charge_e": 6.33, "shift_against_O_pm_per_MV_per_cm": 4.18}, "O": {"coordination": 3.1, "bond_A": 2.126, "bader_charge_e": -1.35, "mean_born_charge_e": -2.69}}, "largest_shear_stress_that_the_held_shape_leaves_GPa": 0.4, "anions'_mean_tetragonal_shift_along_a_b_c_A": [0.28, 0.01, 0.05], "effective_polar_frequency_per_cm": 197, "ions'_part_of_the_permittivity_33": {"linear": 66.5, "between fields of ±1 MV/cm": 68.0}}}, "monoclinic (P2₁/c)": {"mean_static_permittivity": {"r²SCAN+rVV10": 20.0, "r²SCAN": 20.3, "PBEsol": 20.8, "LDA": 19.7, "HSE06": 19.6}, "static_permittivity's_principal_values": {"r²SCAN+rVV10": [16.3, 21.0, 22.6], "r²SCAN": [16.8, 21.2, 23.0], "PBEsol": [17.1, 21.7, 23.6], "LDA": [16.1, 20.6, 22.4], "HSE06": [16.5, 20.2, 21.9]}, "mean_optical_permittivity": {"r²SCAN+rVV10": 4.87, "r²SCAN": 4.84, "PBEsol": 5.29, "LDA": 5.28, "HSE06": 4.5}, "Hill_bulk_and_shear_moduli_GPa": {"r²SCAN+rVV10": [175, 90]}, "gap_eV": {"r²SCAN+rVV10": 4.01, "r²SCAN": 4.02, "PBEsol": 3.48, "LDA": 3.48, "HSE06": 5.17}, "lattice_constants_A": {"r²SCAN+rVV10": [5.296, 5.115, 5.199], "r²SCAN": [5.333, 5.138, 5.192], "PBEsol": [5.295, 5.112, 5.182], "LDA": [5.239, 5.07, 5.154], "HSE06": [5.322, 5.133, 5.168]}, "what_explains_them_in_r²SCAN+rVV10": {"angles_deg": [90.0, 90.0, 99.0], "volume_per_cation_site_A3": 34.77, "density_g_per_cm3": 5.922, "by_element": {"Al": {"coordination": 5.6, "bond_A": 1.967, "bader_charge_e": 2.6, "mean_born_charge_e": 3.54, "shift_against_O_pm_per_MV_per_cm": 0.86}, "Zr": {"coordination": 6.7, "bond_A": 2.138, "bader_charge_e": 2.68, "mean_born_charge_e": 5.29, "shift_against_O_pm_per_MV_per_cm": 0.57}, "Ta": {"coordination": 6.5, "bond_A": 2.04, "bader_charge_e": 3.03, "mean_born_charge_e": 6.27, "shift_against_O_pm_per_MV_per_cm": 0.6}, "O": {"coordination": 3.4, "bond_A": 2.13, "bader_charge_e": -1.35, "mean_born_charge_e": -2.63}}, "largest_shear_stress_that_the_held_shape_leaves_GPa": 0.5, "effective_polar_frequency_per_cm": 347, "ions'_part_of_the_permittivity_33": {"linear": 16.0, "between fields of ±1 MV/cm": 16.0}}}}, "changes": {"from": "ZrO2, stress-free", "the polar phase's mean static permittivity": {"r²SCAN+rVV10": 0.5, "r²SCAN": 0.8, "PBEsol": 0.4, "LDA": 0.4, "HSE06": 0.7, "methods_agree_on_the_sign": "yes"}, "the polar phase's e33, in C/m²": {"r²SCAN+rVV10": -0.12, "r²SCAN": -0.16, "PBEsol": -0.1, "LDA": -0.07, "HSE06": -0.16, "methods_agree_on_the_sign": "yes"}, "the polar phase's d33 with its plane clamped, in pm/V": {"r²SCAN+rVV10": -0.29, "r²SCAN": -0.41, "PBEsol": -0.26, "LDA": -0.18, "HSE06": -0.41, "methods_agree_on_the_sign": "yes"}, "the tetragonal phase's mean static permittivity": {"r²SCAN+rVV10": 5.2, "r²SCAN": 5.9, "PBEsol": 6.0, "LDA": 6.1, "HSE06": 4.0, "methods_agree_on_the_sign": "yes"}, "the monoclinic phase's mean static permittivity": {"r²SCAN+rVV10": 0.2, "r²SCAN": 0.2, "PBEsol": 0.2, "LDA": 0.2, "HSE06": 0.4, "methods_agree_on_the_sign": "too close to tell"}}, "r²SCAN+rVV10_structure_of_the_polar_phase": {"cell_A": [[10.538, 0.0, 0.0], [0.0, 10.085, 0.0], [0.0, 0.0, 10.138]], "fractional_positions": {"Al": "0.9706 0.0037 0.9858", "Zr": "0.9839 0.9900 0.5025; 0.0145 0.7649 0.7586; 0.0168 0.7625 0.2475; 0.9855 0.4910 0.9999; 0.9881 0.4935 0.4978; 0.0144 0.2561 0.7482; 0.0164 0.2504 0.2440; 0.7643 0.9922 0.7513; 0.7718 0.9928 0.2454; 0.7406 0.7603 0.0016; 0.7345 0.7596 0.5002; 0.7672 0.4909 0.2510; 0.7350 0.2567 0.0008; 0.7366 0.2587 0.4989; 0.4881 0.9904 0.9997; 0.4848 0.9916 0.5012; 0.5119 0.7574 0.7487; 0.5178 0.7573 0.2510; 0.4842 0.4908 0.0027; 0.4837 0.4932 0.4993; 0.5146 0.2593 0.7512; 0.5159 0.2584 0.2514; 0.2630 0.9916 0.7548; 0.2681 0.9890 0.2515; 0.2353 0.7594 0.0029; 0.2318 0.7579 0.5033; 0.2641 0.4912 0.7517; 0.2633 0.4897 0.2499; 0.2314 0.2498 0.9998; 0.2348 0.2572 0.4994", "Ta": "0.7668 0.4922 0.7495", "O": "0.8636 0.8594 0.8740; 0.8824 0.8551 0.6250; 0.8657 0.8552 0.3722; 0.8995 0.8680 0.1167; 0.9267 0.5892 0.8176; 0.8121 0.5878 0.5790; 0.9322 0.5923 0.3235; 0.8199 0.5934 0.0737; 0.8580 0.3625 0.8690; 0.8843 0.3609 0.6260; 0.8662 0.3556 0.3736; 0.8855 0.3550 0.1210; 0.9324 0.0926 0.8253; 0.8170 0.0924 0.5740; 0.9340 0.0903 0.3254; 0.8215 0.0903 0.0642; 0.6154 0.8869 0.8737; 0.6334 0.8950 0.6247; 0.6171 0.8940 0.3746; 0.6419 0.8916 0.1241; 0.6867 0.6497 0.8141; 0.5647 0.6624 0.5680; 0.6839 0.6574 0.3226; 0.5705 0.6584 0.0685; 0.6188 0.3993 0.8716; 0.6408 0.3989 0.6291; 0.6157 0.3934 0.3770; 0.6352 0.3934 0.1249; 0.6808 0.1592 0.8217; 0.5665 0.1636 0.5691; 0.6872 0.1605 0.3176; 0.5689 0.1586 0.0709; 0.3637 0.8563 0.8756; 0.3826 0.8563 0.6269; 0.3666 0.8535 0.3766; 0.3946 0.8566 0.1245; 0.4320 0.5910 0.8219; 0.3168 0.5912 0.5732; 0.4334 0.5887 0.3194; 0.3179 0.5897 0.0726; 0.3652 0.3552 0.8760; 0.3861 0.3576 0.6253; 0.3650 0.3565 0.3756; 0.3848 0.3534 0.1255; 0.4343 0.0898 0.8198; 0.3156 0.0890 0.5708; 0.4367 0.0901 0.3220; 0.3199 0.0870 0.0694; 0.1055 0.9022 0.8918; 0.1315 0.8941 0.6331; 0.1156 0.8939 0.3813; 0.1524 0.8750 0.1402; 0.1793 0.6615 0.8217; 0.0638 0.6606 0.5750; 0.1813 0.6541 0.3281; 0.0685 0.6528 0.0726; 0.1120 0.3930 0.8726; 0.1360 0.3941 0.6227; 0.1138 0.3898 0.3720; 0.1346 0.3863 0.1218; 0.1851 0.1634 0.8151; 0.0655 0.1596 0.5702; 0.1851 0.1583 0.3187; 0.0654 0.1413 0.0660"}}, "run_times": ["one phase's search with PET-MAD, and its r²SCAN+rVV10 relaxations in our DFT code, 6 runs (96 atoms): 171 to 548 s each on 8 vCPUs (AMD EPYC).", "r²SCAN+rVV10 relaxations and responses to fields and strains, for 3 phases, in our DFT code (96 atoms): 3,449 s on 16 vCPUs (AMD EPYC).", "the phases relaxed again in r²SCAN, in our DFT code, with steps from PET-MAD (96 atoms): 241 s on 8 vCPUs (AMD EPYC).", "r²SCAN relaxations and responses to fields and strains, for 3 phases, in our DFT code (96 atoms): 1,338 s on 16 vCPUs (AMD EPYC).", "the phases relaxed again in PBEsol, in our DFT code, with steps from PET-MAD (96 atoms): 139 s on 8 vCPUs (AMD EPYC).", "PBEsol relaxations and responses to fields and strains, for 3 phases, in our DFT code (96 atoms): 1,196 s on 16 vCPUs (AMD EPYC).", "the phases relaxed again in LDA, in our DFT code, with steps from PET-MAD (96 atoms): 217 s on 8 vCPUs (AMD EPYC).", "LDA relaxations and responses to fields and strains, for 3 phases, in our DFT code (96 atoms): 1,196 s on 16 vCPUs (AMD EPYC).", "HSE06 relaxations and responses to fields and strains, for 3 phases, in our DFT code (96 atoms): 358 s on one H200."]}